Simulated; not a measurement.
{"formula": "Pd5Ga6", "space_group": "Immm", "property": "Bader charges", "method": {"name": "r²SCAN, with Bader's analysis of the density", "program": "our DFT code", "known_error": "In our tests on over 100 crystals, our DFT code's and VASP's mean charges of an element differed by 0.01 e in the median, and by about 0.3 e at most, in perchlorates, where our DFT code's match a calculation with all the electrons."}, "notes": ["Sites are numbered by element in the order of the structure's list, and are given only where an element's atoms differ by 0.05 e or more.", "A Bader charge is not an oxidation state: in a salt it's usually smaller, and in an alloy it also counts how the atoms share the space.", "Our own script averages the atoms' charges, and gives any maximum of the density on a bond between two like atoms of a non-metal or metalloid to those atoms.", "Electrons between the atoms, as in an electride, count as an atom's unless the density has a maximum there."], "values": {"mean_charges_e": {"Pd": -0.59, "Ga": 0.49}, "charges_of_unlike_sites_e": {"Pd1": -0.69, "Pd2": -0.69, "Pd3": -0.45, "Ga1": 0.45, "Ga2": 0.51}, "mean_basin_volumes_Å3": {"Pd": 17.3, "Ga": 13.6}}, "structure": {"cell": {"a": 4.271, "b": 6.219, "c": 12.662}, "sites": [["Pd", "2a", 0, 0, 0], ["Pd", "4i", 0, 0, 0.3284], ["Pd", "4j", 0.5, 0, 0.1669], ["Ga", "4h", 0, 0.2278, 0.5], ["Ga", "8l", 0, 0.2609, 0.1585]], "relaxed_in": "r²SCAN", "starting_structure": "a calculated one from the Alexandria database"}, "ground_state": {"method": "r²SCAN", "program": "our DFT code", "energy_above_hull_meV_per_atom": 73, "magnetic_order": "none"}, "run_times": {"this_property": ["Our DFT code, r²SCAN single point with Bader charges (11 atoms, 540 k-points): 50 s on 4 vCPUs (Intel Xeon)."]}}